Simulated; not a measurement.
{"material": "amorphous SiO₂/largely crystalline HfO₂ with an oxide layer of 75% Ta and 25% Ca", "family": "dipole layers between amorphous silica and largely crystalline hafnia", "design": {"dopant": "Ca", "codopant": "Ta", "share": 75}, "added_cations_1e14_per_cm2": {"Ca": 1.81, "Ta": 5.44}, "method": "Learned potentials made this structure. NEP89 quenched the two films, and PET-MAD relaxed them, and then, with every mass set to 25 u, melted the middle of the stack at 5000 K, held it at 3200 K for 4.5 ps, cooled it to 1400 K in 9 ps and then to 100 K, and relaxed it. r²SCAN at 500 eV (PAW, Γ point, dipole correction) then relaxed it for up to 12 steps, towards 0.12 eV/Å. Atoms tagged 0 stayed where the potentials put them, and those tagged 2 moved as one body. The undoped stacks' and crystalline oxides' values were calculated beforehand in the DFT code, with the same PAW files. A threshold shift is the vacuum step of a blank, which is the same stack with a layer of HfO₂, less this stack's.", "check_against_measurements": "This method missed its check: for six elements, differences between mean shifts were 0.32 V off, where 0.25 was allowed and predicting no change gives 0.44. That supports a large change's direction, and not its size. The other quantities are unchecked. No measured shift was compared for Ca.", "limits": "There is no silicon channel, gate metal or fixed charge, and the layer was put at the interface by hand. The potentials have no explicit long-range electrostatics. PET-MAD's energies favour large dipoles more than r²SCAN's do, so it probably exaggerates differences between layers. The slab's free faces can set its gap. The melt's height is fixed by an assumed volume for each oxide, which the added thickness mostly repeats.", "note": "This is one small glass. Its step scatters from glass to glass by 0.6 to 1.2 V, depending on the layer, so only the mean of many is a prediction. A state's shares are as the DFT code divides it among the atoms, and another division would give other shares.", "zero_of_the_shifts": "The blank only adds HfO₂ to HfO₂, which should shift nothing, yet its vacuum step lies 0.26 ± 0.05 V from that of the stack with no layer, for an unknown cause. So the zero of these shifts is unsure by about that much, and those from the blank were mostly more negative than the measured ones.", "threshold_shift_of_all_cells_V": {"mean": -0.268, "standard_error": 0.07, "cells": 128, "mean_from_the_stack_with_no_layer": -0.003}, "r2SCAN": {"vacuum_step_hafnia_less_silica_eV": -0.642, "slab_gap_eV": 3.766, "highest_filled_state_shares": {"O": 0.95, "Si": 0.0, "Hf": 0.04, "Ta": 0.01, "Ca": 0.0}, "lowest_empty_state_shares": {"O": 0.35, "Si": 0.02, "Hf": 0.06, "Ta": 0.56, "Ca": 0.0}, "threshold_shift_V": -1.002, "largest_force_left_eV_per_angstrom": 0.072, "dopants": {"Ca": {"effective_coordination_number": 4.78, "oxygen_bond_angstrom": 2.362, "share_of_its_oxygens_on_Si": 0.67, "share_of_its_oxygens_on_Hf": 0.25}, "Ta": {"effective_coordination_number": 4.48, "oxygen_bond_angstrom": 1.91, "share_of_its_oxygens_on_Si": 0.29, "share_of_its_oxygens_on_Hf": 0.57}}, "Si_O_Si_bridges": 42, "oxygens_on_one_Si": 12, "O_O_bonds": 0}, "structure_from_the_learned_potentials": {"cell_angstrom": [10.5, 10.5, 29.0], "elements": "O Si Si O O Si Si O O Si O O Si O O O O O Si O O O O O O O O O Si O O Si O O O Si Si O O O Si O O O Si O O Si O O Si Si Si O Si O O O O Si O O Si Si Si O Si Si O O O O O O Hf O Hf Hf O O O O Hf Hf O Hf O O O O O O Hf Hf O O Hf Hf O O Hf O O Hf Hf O O O O Hf Hf O O Hf O O Hf O O O O O Hf O O Hf O Hf O Hf O O O O Hf O O O Hf O O O O Hf O O O O O Ta Ta O O O O O Ca O Ta O O O O Ta O O Ta Ta Ca", "tags": "0111010000010110100011110101010100000000111101111010001110010101110110011122112221212211122212112211221222211112112111221212121112222212112211211111111111111111111111111", "positions_angstrom": [[0.079, 10.281, 7.446], [8.559, 4.525, 10.891], [6.658, 6.421, 9.982], [1.153, 3.434, 9.562], [1.404, 2.57, 7.243], [6.954, 3.672, 8.773], [5.028, 10.358, 6.811], [2.867, 2.865, 5.132], [10.083, 4.404, 7.466], [9.795, 4.608, 5.855], [2.537, 8.238, 8.215], [8.426, 3.719, 9.492], [1.362, 2.436, 5.621], [0.947, 7.271, 13.882], [5.403, 1.503, 11.968], [9.0, 10.304, 5.287], [6.31, 7.855, 9.372], [5.268, 10.115, 8.39], [1.043, 3.939, 8.042], [8.203, 4.44, 5.504], [8.254, 9.304, 8.763], [6.46, 5.244, 8.869], [3.599, 2.455, 10.118], [8.18, 6.154, 10.618], [4.459, 1.349, 6.507], [0.53, 9.009, 9.811], [0.972, 0.906, 5.231], [5.739, 9.444, 12.68], [0.024, 10.211, 5.809], [1.728, 2.956, 11.958], [4.045, 9.175, 6.278], [4.987, 2.646, 10.896], [6.815, 3.069, 7.287], [0.403, 8.743, 5.288], [2.076, 5.134, 7.648], [9.358, 0.05, 8.499], [3.682, 5.298, 7.87], [0.218, 3.483, 5.094], [10.279, 6.094, 5.405], [7.656, 1.917, 5.168], [4.115, 5.453, 11.168], [9.306, 8.826, 13.832], [10.052, 2.098, 13.08], [1.774, 0.84, 10.331], [0.621, 7.326, 6.028], [3.819, 5.396, 9.554], [9.989, 4.426, 11.621], [6.418, 0.244, 11.974], [6.701, 10.307, 10.48], [2.228, 7.192, 5.817], [0.089, 8.368, 14.774], [4.264, 2.882, 5.978], [7.805, 0.562, 6.032], [8.265, 0.832, 7.578], [0.494, 10.429, 10.593], [6.059, 2.731, 9.714], [5.612, 6.251, 11.264], [6.435, 10.212, 6.028], [4.238, 3.925, 7.236], [0.331, 3.425, 12.639], [4.31, 6.599, 7.116], [1.095, 6.598, 10.016], [3.308, 7.849, 6.826], [2.04, 2.425, 10.461], [1.139, 7.724, 8.913], [9.766, 0.749, 9.874], [7.058, 3.302, 5.716], [6.645, 9.434, 9.14], [3.09, 5.888, 12.333], [5.545, 3.432, 5.099], [0.199, 7.421, 7.612], [0.2, 10.087, 12.112], [1.762, 6.043, 18.667], [5.51, 6.577, 13.965], [4.174, 3.827, 22.38], [0.292, 3.83, 23.854], [8.158, 9.401, 19.462], [6.042, 10.469, 17.244], [5.59, 5.582, 21.897], [3.06, 5.577, 22.092], [2.734, 0.326, 23.903], [6.169, 9.113, 15.639], [6.838, 2.076, 23.48], [0.03, 2.302, 19.445], [8.311, 5.577, 22.092], [6.839, 9.075, 23.481], [10.473, 1.893, 17.455], [8.027, 10.418, 17.694], [8.086, 5.63, 13.993], [7.983, 7.325, 23.904], [5.543, 3.83, 23.852], [5.587, 2.08, 21.895], [2.202, 5.593, 14.279], [1.589, 9.074, 23.482], [2.035, 8.242, 16.623], [3.754, 1.007, 15.049], [1.589, 5.576, 23.483], [4.176, 7.327, 22.382], [2.324, 8.504, 19.138], [4.018, 9.918, 17.449], [1.589, 2.076, 23.48], [0.293, 0.33, 23.854], [7.042, 4.202, 20.04], [9.426, 3.827, 22.38], [9.425, 7.328, 22.381], [0.292, 7.331, 23.856], [0.338, 2.081, 21.897], [5.49, 1.516, 18.708], [1.785, 3.365, 19.007], [3.451, 2.051, 19.286], [5.361, 5.442, 19.63], [3.061, 9.076, 22.092], [4.364, 3.624, 20.227], [0.995, 9.646, 19.996], [7.984, 0.326, 23.903], [8.839, 7.366, 20.301], [2.737, 9.906, 15.774], [9.662, 5.905, 18.076], [2.734, 7.324, 23.905], [3.06, 2.078, 22.091], [5.948, 3.704, 14.428], [8.31, 9.077, 22.092], [2.582, 4.592, 17.507], [2.735, 3.826, 23.906], [8.391, 2.256, 18.817], [9.424, 0.328, 22.379], [3.982, 0.237, 20.299], [6.765, 2.149, 20.062], [7.26, 0.279, 20.475], [4.174, 0.328, 22.38], [5.542, 0.331, 23.853], [0.34, 5.581, 21.898], [8.311, 2.078, 22.09], [5.542, 7.33, 23.856], [4.276, 8.987, 19.403], [0.339, 9.08, 21.896], [4.341, 5.274, 17.952], [1.367, 5.696, 16.193], [6.839, 5.576, 23.482], [5.589, 9.08, 21.898], [4.47, 7.189, 20.252], [9.635, 3.996, 20.241], [7.985, 3.826, 23.905], [4.658, 2.632, 15.64], [7.394, 4.02, 11.88], [9.753, 0.292, 20.2], [7.809, 0.513, 12.739], [6.987, 6.251, 18.75], [6.387, 1.683, 16.256], [9.473, 0.296, 13.591], [8.563, 5.609, 19.558], [0.85, 9.858, 14.882], [10.039, 7.662, 16.11], [1.673, 0.929, 19.505], [0.703, 4.393, 13.877], [6.206, 9.014, 18.757], [9.521, 5.382, 15.745], [8.511, 3.524, 16.23], [6.56, 5.001, 13.334], [3.57, 2.647, 17.35], [9.011, 0.793, 15.284], [10.287, 8.723, 18.687], [3.561, 8.634, 14.461], [5.353, 8.41, 14.184], [3.373, 4.32, 15.307], [4.726, 4.016, 11.745], [0.835, 7.322, 17.725], [8.671, 1.874, 16.906], [10.498, 7.344, 11.735]]}, "structure_after_r2SCAN": {"cell_angstrom": [10.5, 10.5, 29.0], "elements": "O Si Si O O Si Si O O Si O O Si O O O O O Si O O O O O O O O O Si O O Si O O O Si Si O O O Si O O O Si O O Si O O Si Si Si O Si O O O O Si O O Si Si Si O Si Si O O O O O O Hf O Hf Hf O O O O Hf Hf O Hf O O O O O O Hf Hf O O Hf Hf O O Hf O O Hf Hf O O O O Hf Hf O O Hf O O Hf O O O O O Hf O O Hf O Hf O Hf O O O O Hf O O O Hf O O O O Hf O O O O O Ta Ta O O O O O Ca O Ta O O O O Ta O O Ta Ta Ca", "tags": "0111010000010110100011110101010100000000111101111010001110010101110110011122112221212211122212112211221222211112112111221212121112222212112211211111111111111111111111111", "positions_angstrom": [[0.079, 10.281, 7.446], [8.509, 4.516, 10.899], [6.642, 6.423, 9.973], [1.125, 3.439, 9.561], [1.404, 2.57, 7.243], [6.933, 3.684, 8.77], [5.028, 10.358, 6.811], [2.867, 2.865, 5.132], [10.083, 4.404, 7.466], [9.795, 4.608, 5.855], [2.537, 8.238, 8.215], [8.398, 3.723, 9.487], [1.362, 2.436, 5.621], [0.804, 7.358, 13.844], [5.363, 1.544, 11.94], [9.0, 10.304, 5.287], [6.302, 7.864, 9.378], [5.268, 10.115, 8.39], [1.043, 3.939, 8.042], [8.203, 4.44, 5.504], [8.251, 9.312, 8.784], [6.44, 5.259, 8.848], [3.557, 2.46, 10.093], [8.159, 6.155, 10.613], [4.459, 1.349, 6.507], [0.496, 9.133, 9.689], [0.972, 0.906, 5.231], [5.674, 9.525, 12.696], [0.024, 10.211, 5.809], [1.753, 3.094, 11.977], [4.045, 9.175, 6.278], [4.943, 2.68, 10.873], [6.815, 3.069, 7.287], [0.403, 8.743, 5.288], [2.076, 5.134, 7.648], [9.358, 0.05, 8.499], [3.682, 5.298, 7.87], [0.218, 3.483, 5.094], [10.279, 6.094, 5.405], [7.656, 1.917, 5.168], [4.07, 5.494, 11.16], [9.139, 8.868, 13.823], [10.135, 2.069, 13.072], [1.714, 0.894, 10.509], [0.621, 7.326, 6.028], [3.802, 5.425, 9.541], [9.93, 4.369, 11.616], [6.382, 0.29, 11.968], [6.682, 10.315, 10.485], [2.228, 7.192, 5.817], [-0.059, 8.436, 14.747], [4.264, 2.882, 5.978], [7.805, 0.562, 6.032], [8.265, 0.832, 7.578], [0.419, 10.477, 10.594], [6.008, 2.753, 9.684], [5.593, 6.255, 11.254], [6.435, 10.212, 6.028], [4.238, 3.925, 7.236], [0.321, 3.457, 12.657], [4.31, 6.599, 7.116], [1.041, 6.728, 10.083], [3.308, 7.849, 6.826], [2.016, 2.475, 10.507], [1.117, 7.782, 8.917], [9.741, 0.833, 9.836], [7.058, 3.302, 5.716], [6.637, 9.442, 9.153], [3.063, 5.964, 12.318], [5.545, 3.432, 5.099], [0.199, 7.421, 7.612], [0.009, 9.987, 12.04], [1.62, 6.189, 18.624], [5.49, 6.678, 13.938], [3.986, 3.986, 22.322], [0.104, 3.988, 23.796], [7.963, 9.545, 19.448], [5.888, 10.596, 17.214], [5.402, 5.74, 21.839], [2.872, 5.735, 22.034], [2.546, 0.484, 23.844], [6.06, 9.226, 15.639], [6.65, 2.235, 23.422], [-0.144, 2.451, 19.392], [8.123, 5.736, 22.034], [6.651, 9.234, 23.422], [10.302, 2.031, 17.396], [7.856, 10.566, 17.672], [8.046, 5.669, 13.912], [7.795, 7.484, 23.846], [5.355, 3.988, 23.794], [5.399, 2.238, 21.837], [2.091, 5.711, 14.248], [1.401, 9.233, 23.424], [1.808, 8.408, 16.546], [3.542, 1.157, 14.972], [1.4, 5.734, 23.424], [3.987, 7.486, 22.323], [2.117, 8.65, 19.063], [3.853, 10.034, 17.377], [1.4, 2.235, 23.422], [0.105, 0.488, 23.795], [6.863, 4.355, 19.998], [9.238, 3.986, 22.322], [9.237, 7.487, 22.322], [0.104, 7.49, 23.798], [0.15, 2.239, 21.838], [5.316, 1.643, 18.674], [1.607, 3.505, 18.937], [3.275, 2.194, 19.235], [5.186, 5.603, 19.584], [2.873, 9.234, 22.034], [4.18, 3.779, 20.158], [0.812, 9.803, 19.948], [7.796, 0.484, 23.845], [8.656, 7.517, 20.25], [2.593, 10.024, 15.708], [9.509, 6.042, 18.056], [2.545, 7.482, 23.847], [2.872, 2.237, 22.033], [5.823, 3.823, 14.387], [8.122, 9.236, 22.034], [2.446, 4.743, 17.464], [2.546, 3.985, 23.848], [8.21, 2.408, 18.764], [9.236, 0.486, 22.321], [3.783, 0.373, 20.239], [6.584, 2.303, 20.022], [7.093, 0.446, 20.443], [3.986, 0.486, 22.321], [5.354, 0.49, 23.795], [0.152, 5.74, 21.84], [8.123, 2.237, 22.032], [5.354, 7.489, 23.798], [4.082, 9.132, 19.342], [0.151, 9.239, 21.838], [4.193, 5.456, 17.893], [1.245, 5.831, 16.145], [6.651, 5.734, 23.424], [5.401, 9.239, 21.839], [4.28, 7.342, 20.19], [9.451, 4.139, 20.186], [7.796, 3.984, 23.846], [4.485, 2.757, 15.579], [7.306, 4.038, 11.848], [9.579, 0.445, 20.142], [7.769, 0.597, 12.712], [6.814, 6.4, 18.693], [6.189, 1.799, 16.209], [9.411, 0.336, 13.62], [8.378, 5.759, 19.523], [0.664, 9.959, 14.781], [9.875, 7.752, 16.084], [1.489, 1.076, 19.432], [0.627, 4.455, 13.881], [6.027, 9.162, 18.746], [9.405, 5.467, 15.727], [8.318, 3.648, 16.179], [6.485, 5.086, 13.29], [3.43, 2.802, 17.301], [8.846, 0.9, 15.256], [10.105, 8.862, 18.654], [3.462, 8.725, 14.467], [5.262, 8.497, 14.193], [3.264, 4.468, 15.266], [4.653, 4.045, 11.715], [0.666, 7.467, 17.712], [8.501, 2.006, 16.872], [10.308, 7.519, 11.726]]}, "run_times": ["melt and quench of 2 cells with the learned potential PET-MAD, 64 runs (169 atoms): 2,121 to 4,996 s each on 4 vCPUs (AMD EPYC, Intel Xeon).", "r²SCAN relaxation, 128 runs (169 atoms): 104 to 1,045 s each on 16 vCPUs (AMD EPYC, Intel Xeon).", "HSE06 single point, 4 runs (169 atoms): 406 to 755 s each on 16 vCPUs (AMD EPYC)."]}